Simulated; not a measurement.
{"formula": "PtAu5", "space_group": "Cmmm", "property": "electric field gradients and quadrupole couplings", "method": {"name": "r²SCAN", "program": "dft", "known_error": "These runs use's own PAW data, which differ from the ground state's."}, "notes": ["The gradients are for atoms at rest. Vzz is the tensor's principal value of largest size. A coupling is the size of eQVzz/h, for the isotope's tabulated quadrupole moment Q (Stone, IAEA, INDC(NDS)-0833, 2021). A site's number counts its element's sites in the structure's order.", "Spin–orbit coupling is left out, which can move the gradients at and beside Pt and Au. In our tests it moved some heavy elements' by next to nothing, and Bi's in Bi₂Se₃ by over half.", "We haven't compared a gradient at Pt with measurement, so the known error doesn't cover it."], "caution": "Some of these results are doubtful; see the notes after them.", "structure": {"cell": {"a": 4.894, "b": 14.701, "c": 2.881}, "sites": [["Pt", "2a", 0, 0, 0], ["Au", "2c", 0.5, 0, 0.5], ["Au", "4i", 0, 0.3303, 0], ["Au", "4j", 0, 0.1622, 0.5]], "relaxed_in": "r²SCAN", "starting_structure": "a calculated one from the Alexandria database"}, "values": {"sites": {"Pt": {"Vzz_1e21_V_per_m2": -4.07, "asymmetry": 0.26}, "Au1": {"Vzz_1e21_V_per_m2": 8.79, "asymmetry": 0.09, "Vzz_axis": "along b", "isotope": "197Au", "quadrupole_coupling_size_MHz": 116, "highest_NQR_line_MHz": 58.2}, "Au2": {"Vzz_1e21_V_per_m2": -3.11, "asymmetry": 0.42, "Vzz_axis": "along c (towards a neighbouring Au)", "isotope": "197Au", "quadrupole_coupling_size_MHz": 41.2, "highest_NQR_line_MHz": 21.2}, "Au3": {"Vzz_1e21_V_per_m2": 5.28, "asymmetry": 0.52, "Vzz_axis": "along a", "isotope": "197Au", "quadrupole_coupling_size_MHz": 69.8, "highest_NQR_line_MHz": 36.4}}}, "ground_state": {"method": "r²SCAN", "program": "dft", "energy_above_hull_meV_per_atom": 25, "magnetic_order": "none"}, "notes_on_the_results": {"notes": ["At Au2, a coarser mesh of k-points changes the gradient by 9%.", "At Au3, a coarser mesh of k-points changes the gradient by 6%.", "By Löwdin's projections in the DFT code, Au1's d orbitals hold 9.73 electrons, and dxy + dx²−y² − (dxz + dyz)/2 − dz² is −0.03, with z along the axis of Vzz; Au2's d orbitals hold 9.77 electrons, and dxy + dx²−y² − (dxz + dyz)/2 − dz² is +0.01, with z along the axis of Vzz; Au3's d orbitals hold 9.74 electrons, and dxy + dx²−y² − (dxz + dyz)/2 − dz² is −0.02, with z along the axis of Vzz. These counts move charge from anions to cations, so they compare only between sites with like neighbours, and to about 0.03 electron. A positive imbalance makes Vzz more positive, but uneven p orbitals, which aren't counted, often outweigh it.", "The gradient at Pt is what is left of large parts that cancel.", "The gradient at Au1, Au2 and Au3 is less sure than the known error says. Those of linear gold(I) were 11 to 38% too small, and those of square-planar gold(III) up to 1.9 mm/s off, most of all where the measured one is near zero.", "At Pt, a coarser mesh of k-points may change the gradient by up to a quarter, or by 0.04 × 10²¹ V/m² where it is small.", "The remaining notes are on the crystal's structure and ground state.", "Another structure of this formula, one from Alexandria in space group Cmmm too but with its atoms arranged differently, lies 11 meV per atom below the crystal."]}, "run_times": {"this_property": ["r²SCAN single point with electric field gradients (6 atoms, 3,648 k-points): 3.0 min on 4 vCPUs (Intel Xeon).", "r²SCAN single point with electric field gradients on a coarser k-mesh as a check (6 atoms, 1,728 k-points): 36 s on 4 vCPUs (Intel Xeon).", "r²SCAN single point (6 atoms, 864 k-points): 26 s on 4 vCPUs (Intel Xeon).", "Together these used 16 vCPU-minutes."]}}